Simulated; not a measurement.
{"formula": "Ti5AgGa3", "space_group": "P6_3/mcm", "property": "a calculation that gave no result", "of": {"calculation": "a calculation of field gradients", "settings": {"element": "Ga", "spin_orbit": false}}, "method": {"name": "a calculation of field gradients, for the crystal as relaxed in r²SCAN", "program": "dft"}, "notes": ["The remaining notes are on the crystal's structure and ground state.", "r²SCAN can give a metal moments that are too large, or that the real one lacks, and can choose the wrong order."], "caution": "The crystal's structure or ground state is in some doubt; see the notes after the results.", "structure": {"cell": {"a": 7.868, "c": 5.419}, "sites": [["Ti", "4d", "1/3", "2/3", 0], ["Ti", "6g", 0.3243, 0, 0.25], ["Ag", "2b", 0, 0, 0], ["Ga", "6g", 0.6526, 0, 0.25]], "relaxed_in": "r²SCAN", "starting_structure": "a calculated one from the Alexandria database"}, "ground_state": {"method": "r²SCAN", "program": "dft", "energy_above_hull_meV_per_atom": 71, "magnetic_order": "ferromagnetic"}, "notes_on_the_results": {"notes": ["The electrons settled in another state when they were calculated again.", "The remaining notes are on the crystal's structure and ground state.", "In its magnetic order, a distortion shifts atoms by up to 0.02 Å, which is averaged out in the structure that is given."]}, "run_times": {"this_calculation": ["r²SCAN single point with electric field gradients, 3 runs (18 atoms, 768 k-points, spin-polarised): 4.3 to 5.9 min each on 16 vCPUs (Intel Xeon), summing to 16 min."]}}